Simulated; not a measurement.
{"formula": "ZrPt", "space_group": "Cmcm", "property": "surface energy and work function", "of": {"face": "(0 2 1)", "termination": "Pt, with Zr at 1.76 Å beneath it as cut"}, "method": {"name": "r²SCAN on a slab", "program": "dft", "known_error": "In our r²SCAN tests, work functions were 0.2 eV too low on average and up to 0.7 (37 faces of 16 crystals), and five elements' mean surface energies within 21% of measurement; compounds' are untested."}, "notes": ["The surface stress is rough: in our test on one face of a metal, it went from 0.8 to 1.9 N/m with the mesh and the thickness.", "The cut isn't flat, but goes round some atoms.", "The cut breaks 34.5 Zr–Pt (2.79 to 2.98 Å), 12.9 Pt–Pt (2.87 Å) and 12.9 Zr–Zr (3.56 to 3.63 Å) bonds per nm², for the two new faces together.", "The slab is bare and stoichiometric. A learned potential (PET-OMat) chose its cut and starting positions, from which r²SCAN relaxed it. A reconstruction may have been missed, and no other thickness was tried.", "The values leave out spin–orbit coupling."], "structure": {"cell": {"a": 3.441, "b": 10.397, "c": 4.28}, "sites": [["Zr", "4c", 0, 0.1411, 0.25], ["Pt", "4c", 0, 0.4077, 0.25]], "relaxed_in": "r²SCAN", "starting_structure": "a calculated one from the Materials Project", "slab": {"atoms": 20, "thickness_A": 16.5, "surface_cell": {"a": 3.44, "b": 6.95, "gamma": 104.3}}}, "values": {"surface_energy_J_per_m2": 2.1, "work_function_eV": 3.7, "tensile_surface_stress_averaged_over_directions_N_per_m": 0.7, "outer_atoms_move_out_from_slab_middle_A": {"Pt": -0.24}}, "ground_state": {"method": "r²SCAN", "program": "dft", "energy_above_hull_meV_per_atom": 0, "magnetic_order": "none"}, "run_times": {"this_property": ["The learned potential PET-OMat, first guess at the structure, which DFT may not use (4 atoms): 10 s on 4 vCPUs (AMD EPYC).", "The learned potential PET-OMat, screening and relaxations of candidate slabs, 4 runs (at most 112 atoms): from 24 s (1 face) to 2.0 min (12 faces) on 16 vCPUs (AMD EPYC), summing to 3.5 min.", "r²SCAN relaxation in a fixed cell, 3 runs (cell with vacuum): from 13 s (12 atoms, 99 k-points, 5 steps) to 49 s (20 atoms, 66 k-points, 6 steps) on 16 vCPUs (AMD EPYC), summing to 86 s.", "r²SCAN single point, 4 runs: from 10 s (4 atoms, 16×16×16 k-mesh) to 43 s (20 atoms, 128 k-points, cell with vacuum) on 16 vCPUs (AMD EPYC), summing to 99 s.", "r²SCAN single point, 2 runs (4 atoms): 26 s (2,704 k-points) and 45 s (2,560 k-points) on 4 vCPUs (AMD EPYC).", "Together these used 1.9 vCPU-hours.", "These runs were for 3 cuts of its faces together."]}}